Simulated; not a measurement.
{"formula": "GaP", "space_group": "F-43m", "property": "the elastic constants, and the bulk, shear and Young's moduli", "method": {"name": "small strains, starting from the crystal as relaxed in AM05", "program": "VASP 6.6.1", "run_in": "AM05", "as_run": ["VASP strained the relaxed crystal, in AM05."], "in_general": "The cell is strained slightly along each independent direction, its atoms are relaxed, and the elastic constants are read from the stresses, in the ground state's own method and magnetic order. The moduli are Hill's means for a dense polycrystal at 0 K. They say how a perfect crystal gives at first, and nothing of when it yields or breaks. Our DFT code, VASP or ABINIT gives the forces and stresses, and our own scripts fit the constants to them. Outside our DFT code they also relax the atoms, and they correct VASP's stress for its cutoff."}, "notes": ["VASP strained the relaxed crystal, in AM05."], "values": {"bulk_modulus_in_GPa": 82, "shear_modulus_in_GPa": 54, "Young's_modulus_in_GPa": 133}, "structure": {"cell": {"a": 5.448}, "sites": [["Ga", "4a", 0, 0, 0], ["P", "4c", 0.25, 0.25, 0.25]], "relaxed_in": "AM05", "starting_structure": "a measured one from the Crystallography Open Database"}, "notes_on_the_results": {"notes": ["Elastic constants in GPa (atoms relaxed under strains of about 1%): C₁₁ = 133, C₁₂ = 57.1, C₄₄ = 68.0.", "A polycrystal, by Hill's mean: bulk modulus 82.5 GPa, shear modulus 53.9 GPa, Young's modulus 133 GPa, Poisson's ratio 0.23."]}, "run_times": {"this_calculation": ["The learned potential PET-OMat, finite-difference Hessian to precondition DFT's relaxation, 2 runs (2 atoms): 10 to 11 s each on 4 vCPUs (AMD EPYC).", "VASP, AM05 relaxation in a fixed cell for the elastic constants, 2 runs (2 atoms, 432 k-points, 2 steps): 15 s each on 16 vCPUs (AMD EPYC).", "Together these used 9.4 vCPU-minutes."]}}